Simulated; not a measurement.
{"step": "dmbd* + O* → CH3C(CH)C(CH2)CH3* + OH*", "abbreviations": {"dmbd": "2,3-dimethylbutadiene, C6H10"}, "face": "Ru(0001)", "about": "Part of a network of reactions for the thermal atomic layer deposition of Ru on itself. The slab was cut from the crystal at rev-vdW-DF2's lattice (a = 2.711, c = 4.276 Å), and is 6.4 Å thick, with its lowest 50% of atoms held. In rev-vdW-DF2's tests of this slab with Cl, CO and an adatom, a finer k-mesh than the energies' moved an energy of adsorption by up to 0.01 eV (0.5%), a wider cell (where the site was the same) by 0.01 eV (0.6%), and more held layers by 0.07 eV (3.3%), where the percentages are of those energies' mean size.", "method": "Plane-wave PAW DFT in our DFT code. rev-vdW-DF2 made the structures and vibrations, from starts that learned potentials proposed, and r²SCAN+rVV10, optB88-vdW and RPBE are single points on those structures. optB88-vdW is close kin to rev-vdW-DF2, so their agreement shows little, and RPBE has no dispersion, so it binds large fragments too weakly. A star marks what is adsorbed. Each fragment is alone in its cell on a clean face, where a film that grows is crowded and rough. Energies are electronic, with no zero-point energy unless they say so. The slab is Ru64, with its lowest 32 atoms held, in a cell of 1.02 nm² by 25 Å, with a dipole correction. Its k-mesh is 2×2 shifted for structures and 3×3 shifted for energies, which are extrapolated from a Gaussian smearing of 0.2 eV. Each energy had a search for lower electronic states. rev-vdW-DF2's also tested for a magnet, and the other methods have spin only where it found one. Wavenumbers are with the slab held still, so by the reduced mass the stretch of a bond to one of its atoms is too low, by up to about half where that atom is much the lighter. Reactants and products are each at their lowest found, and apart, from runs that aren't among those timed here. Atoms count as bonded within 1.22 times the sum of their covalent radii plus 0.1 Å, and hollows of different stacking aren't told apart.", "search": "The learned potential PET-MAD began 18 scans and 40 guesses with the bonds half made, and refined the lowest, which it also tried at 24 other places. Another learned potential climbed from 32 copies of the lowest tops. DFT tried 3 of the lowest paths, and a lower one may exist. Moves between sites and conformers are taken to be faster than the step. One calculator jumped between all these structures, which is the likely cause of any warning on its trajectory's energy.", "known_errors": ["Against 15 barriers of small molecules on Ru, Rh, Ir and NiAl, derived from measurements (three are those of functionals that match molecular beams, one of them RPBE), the mean absolute error was 0.41 eV (46% of the mean size) in rev-vdW-DF2, 0.50 (55%) in r²SCAN+rVV10, 0.35 (39%) in optB88-vdW and 0.16 (18%) in RPBE. On average rev-vdW-DF2 put the 7 from the gas 0.56 eV (77%) too low, the 5 splittings on the surface 0.29 eV (31%) too low and the 3 recombinations 0.28 eV (22%) too high. In rev-vdW-DF2, 29 differences between them of over 0.2 eV (0.87 on average) were 58% off, and 86% had the right sign. So rev-vdW-DF2 missed our pass mark (0.2 eV and 25%, with differences under 50% off and 85% right in sign). RPBE met it. Trends between faces are barely tested. No measured case had a halogen, a precursor or a large ligand, or was on Mo or a silicide.", "A random 162 steps were searched again on PET-MAD alone, about three times as hard and from another seed. In rev-vdW-DF2 its top was over 0.1 eV lower (about 14% of a typical barrier) in 24, and that much higher in 11. Only 10 of the lower ones were converged saddles that lead to the products, and those were at most 0.5 eV lower.", "As a test of the program alone, VASP made r²SCAN+rVV10 single points on the same structures for 1099 steps of smaller fragments without spin. Its barriers differed from our DFT code's by a mean 0.004 eV (0.6% of their mean size), and by at most 0.03."], "outcome": "The top is a saddle that was converged on DFT's forces, with a negative curvature along its mode. DFT relaxations from its two sides gave the structures before and after it. Those could stop at 0.05 eV/Å, so either may be a shelf and no true minimum.", "top_above_the_reactants_eV": {"rev-vdW-DF2": 1.32, "r²SCAN+rVV10": 1.42, "optB88-vdW": 1.37, "RPBE": 1.35, "range": "0.10 eV, 7% of their mean size (0.10 eV without RPBE)"}, "reaction_energy_eV": {"rev-vdW-DF2": 0.31, "r²SCAN+rVV10": 0.34, "optB88-vdW": 0.32, "RPBE": 0.28, "range": "0.06 eV, 19% of their mean size (0.03 eV without RPBE)", "signs": "agree"}, "rates": {"about": "By transition-state theory, at kT/h over the highest in free energy of the top and the two sides, with no tunnelling, diffusion or count of equivalent paths. Where two fragments meet, a constant is per site, and is to be multiplied by both coverages. The adsorbate's atoms vibrate harmonically on a rigid slab, with imaginary modes and those under 50 cm⁻¹ raised to that, which understates the entropy of what is loosely bound.", "°C": [200, 300, 400], "forward": {"rev-vdW-DF2_zero_point_change_to_the_top_eV": -0.15, "rev-vdW-DF2_prefactor_over_the_top_at_300_°C_per_s": "1.2e+13", "log10_rate_constant_per_s": {"rev-vdW-DF2": [0.5, 2.8, 4.4], "r²SCAN+rVV10": [-0.5, 1.9, 3.6], "optB88-vdW": [0.0, 2.3, 4.0], "RPBE": [0.2, 2.6, 4.2], "range": [1.0, 0.9, 0.8], "range_without_RPBE": [1.0, 0.9, 0.8]}}, "backward": {"rev-vdW-DF2_zero_point_change_to_the_top_eV": -0.12, "rev-vdW-DF2_prefactor_over_the_top_at_300_°C_per_s": "4.4e+12", "log10_rate_constant_per_s": {"rev-vdW-DF2": [3.1, 4.8, 5.9], "r²SCAN+rVV10": [2.4, 4.2, 5.4], "optB88-vdW": [2.7, 4.5, 5.7], "RPBE": [2.5, 4.3, 5.5], "range": [0.7, 0.6, 0.5], "range_without_RPBE": [0.7, 0.6, 0.5]}}}, "in_rev-vdW-DF2": {"apart": {"dmbd*": "C to 2 Ru; H to 1 Ru (×2); C to 1 Ru (×2); C to 3 Ru", "O*": "O to 3 Ru", "CH3C(CH)C(CH2)CH3*": "C to 3 Ru; H to 1 Ru (×2); C to 1 Ru (×2); C to 2 Ru", "OH*": "O to 3 Ru"}, "along_the_path": {"before": {"eV_against_the_top_on_the_structures_mesh": -1.01, "parting_C1–H2_Å": 1.11, "forming_H2–O17_Å": 2.26, "bonded": "C to 1 Ru (×3); C to 3 Ru; H to 1 Ru; O to 3 Ru"}, "top": {"eV_against_the_top_on_the_structures_mesh": 0.0, "parting_C1–H2_Å": 1.5, "forming_H2–O17_Å": 1.28, "bonded": "C to 3 Ru; H to 1 Ru (×2); C to 1 Ru (×2); C to 2 Ru; O to 3 Ru"}, "after": {"eV_against_the_top_on_the_structures_mesh": -0.89, "parting_C1–H2_Å": 4.21, "forming_H2–O17_Å": 0.97, "bonded": "C to 3 Ru; C to 1 Ru (×2); C to 2 Ru; H to 1 Ru; O to 3 Ru"}}, "at_the_top": {"bonds_to_the_slab_Å": {"C1–Ru(s)": [2.15, 2.21, 2.4], "H2–Ru(s)": [1.89], "C4–Ru(s)": [2.19], "C9–Ru(s)": [2.17], "C10–Ru(s)": [2.23, 2.34], "H11–Ru(s)": [1.95], "O17–Ru(s)": [2.04, 2.11, 2.19]}, "own_bonds_Å": {"C1–C4": 1.45, "C4–C5": 1.51, "C4–C9": 1.51, "C9–C10": 1.45, "C10–H11": 1.15, "C9–C13": 1.51}, "bader_charge_e": -1.25, "bader_charges_e": {"C1": -0.47, "C4": -0.06, "C5": 0.03, "C9": -0.07, "C10": -0.26, "C13": 0.03, "O17": -0.93}, "work_function_eV": {"clean": 5.3, "with_it": 4.37}, "d_band_centre_of_the_bonded_atoms_when_clean_eV": -1.46, "largest_move_of_a_slab_atom_Å": 0.11, "wavenumbers_cm-1": "1534i 106 121 146 192 208 222 230 278 291 306 319 363 375 431 444 527 546 555 690 716 725 878 943 963 976 998 1011 1065 1093 1115 1196 1240 1260 1344 1351 1359 1413 1419 1423 1425 1428 2392 2629 2898 2905 2931 2974 2976 3007 3009", "structure_Å": "C1 0.00 0.00 1.62; H2 -0.78 -1.26 1.79; H3 0.94 -0.46 2.06; C4 -0.39 1.29 2.16; C5 0.46 1.95 3.23; H6 0.36 3.04 3.21; H7 0.14 1.60 4.23; H8 1.52 1.71 3.10; C9 -1.86 1.59 2.17; C10 -2.25 2.95 1.83; H11 -1.39 3.71 1.94; H12 -3.14 3.37 2.33; C13 -2.72 0.81 3.15; H14 -3.78 1.05 3.03; H15 -2.60 -0.27 3.01; H16 -2.42 1.06 4.18; O17 -1.09 -2.45 1.42; Ru(s) -1.19 -0.77 0.01; Ru(s) 1.60 -0.77 0.01; Ru(s) 0.21 1.56 0.07; Ru(s) -2.49 1.58 0.09; Ru(s) -1.16 3.94 0.02; Ru(s) 0.25 -3.19 0.06; Ru(s) -2.55 -3.15 0.06"}}, "run_times": ["a search for a fragment's poses with the learned potential PET-MAD (80 atoms): 204 s on 16 vCPUs (AMD EPYC).", "a search for a step's saddles with the learned potential PET-MAD (81 atoms): 1,161 s on 16 vCPUs (AMD EPYC).", "rev-vdW-DF2 search for a saddle and its ends in our DFT code, with the learned potential PET-MAD choosing the steps (81 atoms): 937 s on 16 vCPUs (AMD EPYC).", "rev-vdW-DF2 relaxation of a slab in our DFT code (64 atoms): 29 s on 16 vCPUs (AMD EPYC).", "rev-vdW-DF2 single point on a slab in our DFT code, with a search for lower electronic states, 3 runs (64 to 81 atoms): 18 to 319 s each on 16 vCPUs (AMD EPYC).", "r²SCAN+rVV10 single point on a slab in our DFT code, with a search for lower electronic states, 2 runs (64 to 81 atoms): 115 to 174 s each on 16 vCPUs (AMD EPYC).", "optB88-vdW single point on a slab in our DFT code, with a search for lower electronic states, 2 runs (64 to 81 atoms): 35 to 72 s each on 16 vCPUs (AMD EPYC).", "RPBE single point on a slab in our DFT code, with a search for lower electronic states, 2 runs (64 to 81 atoms): 31 to 39 s each on 16 vCPUs (AMD EPYC).", "searches for saddles and their ends with a learned potential, and not DFT (81 atoms): 14 s on one shared H100.", "rev-vdW-DF2 force constants of an adsorbate by finite differences in our DFT code, 3 runs (81 atoms): 397 to 462 s each on 16 vCPUs (AMD EPYC)."]}